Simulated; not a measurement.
{"formula": "TiNiSi", "space_group": "F-43m", "property": "spin–orbit splittings at the band edges", "method": {"name": "r²SCAN with spin–orbit coupling", "program": "dft", "known_error": "In our tests on 11 semiconductors with no atom heavier than tellurium, r²SCAN's split-off energies were typically 5% under the measured ones (in Carrier and Wei, arXiv:cond-mat/0403409), while its gaps are usually too narrow, and its spin splittings have had only one test against measurement (Sakano et al., arXiv:1205.3005)."}, "notes": ["The bands, and so the gap, were made self-consistent with spin–orbit coupling, with no atom moved.", "The remaining notes are on the crystal's structure and ground state.", "In an intermetallic compound, boride, carbide or silicide of a transition metal, the gap in r²SCAN can be too wide as well as too narrow."], "values": {"r²SCAN_gap_without_the_coupling_eV": 0.89, "r²SCAN_gap_with_the_coupling_eV": 0.89, "valence_top_at": "Γ", "conduction_bottom_at": "X", "valence_spin_splitting_meV": 0, "conduction_spin_splitting_meV": 0, "conduction_spin_splitting_coefficient_α_eV_Å": "under 0.05"}, "structure": {"cell": {"a": 5.541}, "sites": [["Ti", "4a", 0, 0, 0], ["Ni", "4c", 0.25, 0.25, 0.25], ["Si", "4b", 0.5, 0.5, 0.5]], "relaxed_in": "r²SCAN", "starting_structure": "a calculated one from the Alexandria database"}, "ground_state": {"method": "r²SCAN", "program": "dft", "energy_above_hull_meV_per_atom": 47, "magnetic_order": "none"}, "notes_on_the_results": {"notes": ["Without the coupling, neither edge is a threefold level that lies clear of the other bands, so no split-off energy is given.", "Spins at the valence edge: the band's two branches lie within 1 meV of each other. At Γ the level is fourfold, or nearly, so no one linear coefficient describes it.", "Spins at the conduction edge: the band's two branches lie within 1 meV of each other. Near X they have no splitting that is linear in k, or one with a coefficient under 0.05 eV Å. The fit gives about 0.026, which is too small to be resolved here.", "The remaining notes are on the crystal's structure and ground state.", "The crystal lies 47 meV per atom above another structure of this formula, a measured one (COD 2310665) in space group Pnma."]}, "run_times": {"this_property": ["r²SCAN+SOC single point with band energies (3 atoms, 7×7×7 k-mesh, with a search for the band edges over many further k-points): 7 s on 4 vCPUs (AMD EPYC)."]}}